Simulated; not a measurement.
{"film": "amorphous Ga–Zn oxide (Ga:Zn = 5:1)", "defect": "two H in an oxygen vacancy", "method": "Plane-wave PAW DFT in VASP 6.6.1, with the potentials In_d, Ga_d_GW, Zn, O and H, at 450 eV, in a periodic amorphous cell of about 72 metal atoms, made self-consistent at the one k-point (¼, ¼, ¼). Each run begins with a rough one in PBEsol, which in a charged cell gives a BRMIX warning, as it starts from neutral atoms. Every run is a single point at a structure that r²SCAN relaxed in our DFT code, in a cell that a learned potential had quenched. A defect's structure is a minimum from a search about one site. It needn't be the lowest there, nor its charge the stable one. The cell has one defect for about 100 O, and a uniform background cancels any charge. Its O are matched to the perfect film's by the least movement, which also names any vacant site, and a distance from the defect is from the nearest of that site and its H. r²SCAN and LAK are meta-GGAs, and HSE06 is a screened hybrid. A shift is a core electron's binding energy, as XPS sees it, less its element's mean in the perfect cell. An initial-state shift has no hole, and is that of the depth of r²SCAN's 1s level, for the metals too. A shift with the hole comes from the cost in total energy of taking an electron from one atom's O 1s, In 3d, Ga 2p or Zn 2p shell and out of the cell, while the valence electrons relax, without spin, and the atoms and the other core electrons are held. That cost less the 1s level's depth is set against its mean over eight O, or two atoms of that metal, drawn at random from the perfect cell, and the difference is added to the initial-state shift. A defect's cell is aligned with the perfect one on the levels of the half of the atoms that lie furthest from the defect. The atoms described are any hydroxyl's O, the nearest metal to any H on metal and, where electrons are trapped, the nearby metal or pair of metals whose spheres gain most s electrons in r²SCAN. Beside an H, those must also match the metals that hold the electrons in our DFT code. If that leaves no O or no metal, the most changed one is added, which is that within 4 Å whose 1s level the defect moves most, up or down. In, Ga and Zn count as bonded to O within 2.65, 2.35 and 2.5 Å, and to H within 2.45, 2.2 and 2.25, and H to O within 1.3.", "film's_making": "The film is modelled by 8 cubic, periodic and stoichiometric cells of 174 atoms, with no surface and no hydrogen of their own. A learned potential cooled each from a melt, at 10 K/ps from 1,900 to 700 K, at no pressure. r²SCAN relaxed the cells to zero pressure, though a cube keeps a shear stress of about 1 GPa, and aged them: it put a vacancy (neutral, and +2) or a proton at each O, or a hydride beside each metal atom, relaxed, undid that and relaxed again, and kept any form that was over 0.04 eV lower with no O–O or metal–metal bond. A wider search can still find lower ones. A sputtered or ALD film isn't made so, and its structure may differ.", "known_errors": "An initial-state shift can have the wrong sign beside a defect: in our first 450 or so defects, r²SCAN's hole added 0.4 to 1.0 eV at a hydroxyl, and took 0.3 to 1.0 eV from a metal with trapped electrons, 0.2 ± 0.1 from a hydride's metal and 0.1 ± 0.2 from an O beside a vacancy. Beside a charged defect that was alone, with no free carriers, the shifts would be roughly 0.2 eV higher for each positive charge and lower for each negative one, which can be 100% of them, and that isn't added. The few drawn atoms leave the zero of the shifts with a hole unsure by about 0.04 eV, or 8% of a shift of 0.5 eV. In five defects' cells, a cutoff of 600 eV or four k-points moved r²SCAN's shifts by at most 0.01 eV, or 2% of their mean size. Between gases, such shifts were within about 5% of those of PySCF with all electrons, though each metal had only two or three gases. No larger cell was tried, and no second code has repeated a film.", "lab_check": "Against hydroxyls' measured O 1s shifts in eight crystalline hydroxides and oxyhydroxides, r²SCAN's were 14% (0.16 eV) off on average, mostly too small, which passes our bar of 25%. LAK's and HSE06's were 12% off. In amorphous InGaZnO₄, ZnGa₂O₄ and ZnAl₂O₄, seven separations of O 1s from a metal's line, less the same in that metal's own oxide, were 92% (0.23 eV) off in r²SCAN, which misses that bar, though the sources themselves scatter by 0.1 to 0.3 eV. The shifts of metal–metal bonds in GaSe and InSe had the right sign and were 33% too small, but are too few for a test. No shift at a vacancy or a hydride was checked.", "series": "XPS shifts: pairs of H in oxygen vacancies in amorphous Ga–Zn oxide (Ga:Zn = 5:1)", "cell": {"name": "cell 5, site 133", "atoms_with_no_defect": "Ga60 Zn12 O102", "side_Å": 12.83, "film's_density_g/cm³": 5.2}, "charge": "0", "hydrogen_is": "two H on metals", "metals_about_the_vacant_site_in_the_perfect_film": "Ga2Zn", "atoms_within_4_Å_of_the_defect_or_described_below,_by_their_numbers_in_this_cell,_xyz_in_Å": "the vacant site: 0.94 0.11 -0.36; H 173: 0.00 0.00 0.00; H 174: 1.45 1.22 -1.38; Ga 56: 0.25 1.59 0.01; Ga 4: 1.85 -0.31 -1.96; Zn 69: 0.24 -1.70 0.23; O 116: 1.78 -1.85 -0.90; O 162: -0.57 1.48 1.79; O 159: 2.48 1.39 1.20; O 96: 3.68 0.03 -1.19; O 91: 1.05 3.33 0.08; O 97: 0.06 -0.51 -2.73; O 111: -1.15 1.99 -1.34; Ga 11: -0.71 1.11 -2.95; O 121: -1.65 -2.12 -0.12; O 172: 2.61 0.18 -3.75; Ga 17: 2.89 3.01 0.39; O 155: 0.43 -1.93 2.12; Ga 43: 3.77 0.20 0.64; O 90: 4.03 2.89 -1.12; O 86: 0.31 2.10 -4.14; Ga 20: -2.42 1.52 1.67; Ga 13: 2.06 1.75 -4.61; Ga 46: -3.13 -1.10 -0.45; O 123: 3.42 -1.28 1.63; O 103: -3.37 0.24 0.82; Zn 68: 3.46 -2.53 -0.01; O 150: 3.47 2.81 -4.04; Ga 36: 2.09 -1.70 2.81; Ga 35: 4.05 3.97 -2.65", "atoms": [{"line": "O 1s of atom 96", "is": "the most changed O within 4 Å", "neighbours_(and_how_many_O_each_metal_has)": "Ga at 1.84 Å (4 O), Ga at 1.85 Å (5 O), Ga at 2.02 Å (4 O)", "from_the_defect_Å": 2.54, "in_the_perfect_film": "Ga at 1.86 Å (4 O), Ga at 1.90 Å (5 O), Ga at 1.99 Å (5 O)", "moved_from_there_Å": 0.37, "initial-state_shift_in_r²SCAN_eV": -0.23, "of_which_the_change_from_the_perfect_film_eV": -0.54, "shift_with_the_hole_eV": {"r²SCAN": -0.25, "LAK": -0.25, "HSE06": -0.26}}, {"line": "Ga 2p of atom 56", "is": "the nearest metal to an H on metal", "neighbours": "O at 1.92, 1.96 and 1.99 Å; H at 1.61 and 1.87 Å; nearest metal Ga at 3.02 Å", "from_the_defect_Å": 1.61, "in_the_perfect_film": "O at 1.81, 1.88, 1.89 and 1.96 Å; nearest metal Ga at 3.03 Å", "moved_from_there_Å": 0.15, "initial-state_shift_in_r²SCAN_eV": 0.41, "of_which_the_change_from_the_perfect_film_eV": 0.03, "shift_with_the_hole_eV": {"r²SCAN": 0.1, "LAK": 0.1, "HSE06": 0.14}}, {"line": "Ga 2p of atom 4", "is": "the nearest metal to an H on metal", "neighbours": "O at 1.87, 1.95, 2.00 and 2.02 Å; H at 1.69 Å; nearest metal Ga at 2.99 Å", "from_the_defect_Å": 1.69, "in_the_perfect_film": "O at 1.88, 1.91, 1.92, 1.99 and 2.04 Å; nearest metal Zn at 2.75 Å", "moved_from_there_Å": 0.65, "initial-state_shift_in_r²SCAN_eV": -0.14, "of_which_the_change_from_the_perfect_film_eV": -0.13, "shift_with_the_hole_eV": {"r²SCAN": -0.37, "LAK": -0.36, "HSE06": -0.39}}], "other_atoms_within_4_Å": {"columns": "the atom (and its neighbours), its distance from the defect in Å, its initial-state shift in r²SCAN, and the change in that from the perfect film, in eV", "rows": ["Zn 69 (3 O and 1 H, was 4 O) 1.73 -0.12 0.28", "O 116 (GaZn2, was Ga2Zn2) 2.20 -0.77 -0.17", "O 162 (Ga3) 2.39 0.19 -0.47", "O 159 (Ga2Zn) 2.53 0.16 0.16", "O 91 (Ga3) 2.59 0.41 -0.20", "O 97 (Ga2Zn) 2.60 -0.49 -0.25", "O 111 (Ga3) 2.66 0.41 -0.28", "Ga 11 (4 O) 2.67 0.02 -0.23", "O 121 (Ga2Zn) 2.69 -0.17 0.00", "O 172 (Ga3) 2.84 0.10 0.21", "Ga 17 (4 O) 2.90 -0.21 0.09", "O 155 (GaZn2) 2.90 -0.70 -0.09", "Ga 43 (4 O) 3.00 -0.12 -0.16", "O 90 (Ga3) 3.08 0.19 -0.01", "O 86 (Ga3) 3.11 -0.20 -0.18", "Ga 20 (4 O) 3.31 0.01 -0.14", "Ga 13 (4 O) 3.33 0.21 0.23", "Ga 46 (4 O) 3.34 -0.18 0.06", "O 123 (Ga2Zn) 3.47 -0.29 -0.20", "O 103 (Ga3) 3.47 0.17 0.02", "Zn 68 (4 O) 3.66 -0.05 -0.39", "O 150 (Ga3) 3.70 0.61 0.48", "Ga 36 (4 O) 3.82 -0.34 -0.07", "Ga 35 (5 O) 3.99 0.27 0.18"]}, "initial-state_shifts_in_r²SCAN_of_the_cell's_101_O": {"mean_change_from_the_perfect_film_of_the_15_within_4_Å_eV": -0.1, "greatest_eV": {"here": 0.86, "at_the_same_sites_in_the_perfect_film": 0.77}, "number_over_+0.8_eV": {"here": 1, "at_the_same_sites_in_the_perfect_film": 0}}, "mean_seconds_for_one_hole_on_16_vCPUs,_with_the_last_two_starting_from_r²SCAN's_orbitals": {"the start in PBEsol": 293, "r²SCAN": 427, "LAK": 446, "HSE06": 3680}, "run_times": ["r²SCAN ground state, with core levels and field gradients, in VASP, 2 runs (174 to 175 atoms): 496 to 658 s each on 16 vCPUs (AMD EPYC, Intel Xeon).", "single points with a core hole in r²SCAN, then LAK, then HSE06, in VASP, 3 runs (175 atoms): 4,678 to 5,001 s each on 16 vCPUs (AMD EPYC).", "LAK ground state, with core levels and field gradients, in VASP (175 atoms): 865 s on 16 vCPUs (Intel Xeon).", "HSE06 ground state, with core levels and field gradients, in VASP (175 atoms): 4,094 s on 16 vCPUs (AMD EPYC)."]}